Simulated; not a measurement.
{"material": "amorphous GeSb₄Te₇", "nominal_atomic_percent": {"Ge": 8.33, "Sb": 33.33, "Te": 58.33}, "how_its_cells_were_made": "A learned potential (a NEP) cooled 6 melts of about 102 atoms (starting temperature 1200 K) at 2.1 to 6.3 K/ps, under 0.3 GPa, and another, PET-MAD, annealed them. VASP, in r²SCAN+rVV10 without spin, then relaxed each glass's atoms and volume at 0 K. The melts were cooled under a load, which was chosen to bring six trial glasses near their measured densities. So fast a quench leaves more disorder than a real glass has, and the composition may really crystallise or unmix.", "remarks": ["Some of these results are doubtful; see the notes after them."], "cell": "Number 4 of 5. One cell's values scatter about the glass's.", "atoms_in_the_cell": {"Ge": 8, "Sb": 34, "Te": 59}, "structure": {"method": "A learned potential's quench, last relaxed in r²SCAN+rVV10 by our DFT code.", "cubic_cell_side_angstrom": 15.259, "positions_angstrom": {"Ge": [[10.11, 13.62, 11.83], [9.73, 8.66, 14.39], [3.77, 3.07, 7.15], [6.93, 5.94, 6.95], [9.08, 1.43, 2.75], [7.57, 11.23, 13.46], [5.56, 9.29, 3.67], [3.23, 13.79, 0.29]], "Sb": [[2.36, 0.46, 11.52], [12.81, 14.95, 2.91], [2.97, 14.24, 6.94], [3.92, 6.06, 4.43], [7.22, 7.9, 10.87], [1.87, 11.75, 14.43], [13.15, 5.77, 6.85], [14.61, 14.47, 0.6], [14.9, 5.19, 0.11], [13.53, 10.23, 8.23], [0.11, 7.51, 11.64], [12.1, 14.63, 7.14], [2.86, 2.65, 15.2], [3.03, 6.71, 8.79], [7.65, 10.03, 7.29], [9.39, 6.43, 4.87], [2.8, 10.48, 7.17], [13.38, 0.82, 10.57], [9.92, 0.8, 5.21], [0.12, 3.89, 9.03], [9.87, 13.23, 0.63], [12.53, 4.46, 2.67], [12.33, 8.62, 2.58], [9.6, 2.54, 10.38], [12.45, 8.52, 14.83], [7.65, 1.69, 6.85], [0.0, 1.86, 5.7], [3.87, 10.14, 0.54], [3.74, 6.66, 0.63], [0.94, 11.54, 11.28], [6.22, 2.59, 0.86], [6.22, 14.2, 9.96], [7.05, 3.26, 11.67], [1.0, 8.83, 5.59]], "Te": [[0.79, 7.62, 14.42], [8.35, 3.87, 2.3], [5.79, 10.45, 10.05], [1.89, 4.93, 6.42], [13.38, 4.09, 11.09], [8.01, 2.0, 13.99], [14.33, 6.67, 3.1], [2.08, 4.89, 10.77], [5.2, 1.57, 10.15], [5.17, 12.44, 1.46], [11.3, 3.96, 5.15], [0.52, 11.97, 8.44], [9.3, 9.82, 11.98], [12.37, 2.02, 8.13], [8.18, 6.54, 14.27], [11.66, 12.55, 13.85], [11.89, 5.84, 9.43], [13.75, 9.97, 11.46], [1.75, 15.09, 2.01], [4.91, 8.27, 6.16], [7.77, 13.83, 13.41], [15.08, 7.81, 8.07], [14.97, 11.69, 0.94], [2.61, 9.03, 2.81], [2.28, 4.77, 2.14], [11.49, 7.91, 6.02], [10.23, 6.83, 2.18], [2.81, 1.3, 5.18], [14.67, 2.49, 2.91], [10.82, 11.94, 5.51], [0.07, 14.15, 12.46], [3.41, 13.33, 10.49], [4.54, 4.65, 13.93], [4.35, 0.27, 13.95], [9.28, 5.83, 11.85], [12.63, 13.44, 9.69], [5.55, 5.5, 9.26], [0.9, 1.17, 8.92], [5.75, 13.86, 7.15], [8.84, 4.07, 7.75], [6.07, 6.84, 2.43], [8.79, 7.77, 8.54], [9.87, 11.57, 8.18], [8.92, 0.14, 8.96], [8.69, 13.56, 4.77], [14.57, 14.36, 5.58], [0.45, 2.93, 13.65], [5.25, 10.21, 12.8], [2.54, 8.79, 10.99], [5.6, 3.89, 5.26], [2.93, 12.2, 4.95], [11.01, 0.91, 12.4], [14.15, 10.64, 5.29], [6.91, 0.13, 2.21], [8.33, 10.38, 0.61], [12.32, 5.77, 14.25], [8.39, 9.3, 4.62], [10.92, 0.83, 0.94], [11.85, 12.22, 2.55]]}}, "density": {"method": "The volume that VASP's r²SCAN+rVV10 gave after the learned potential's quench.", "known_error": "It was about 4% under the measured density in 32 chalcogenide glasses and films.", "g_per_cm3": 5.73}, "thermal_conductivity": {"method": "Calculated by the harmonic theory of Allen and Feldman, in r²SCAN+rVV10 without spin, by our plane-wave PAW DFT code. That relaxed the cell's atoms again at its volume, to 0.003 eV/Å, and found its force constants by perturbation theory, at 300 eV and Γ. They were interpolated to 4×4×4 wavevectors, with the long-ranged forces of the Born charges. A mode's diffusivity sums its couplings to the others by the heat flux, and we gave that sum's delta function a Gaussian's standard deviation of 0.26 meV, which is four spacings of the lower half of the modes. The modes have Bose–Einstein statistics, and the structure is frozen at every temperature. Anharmonicity, the long free paths of sound waves, any electrons' heat and a film's interfaces are left out.", "known_error": "It usually reads low, and it failed its check on changes. For about 35 chalcogenide glasses and films at room temperature, it gave a median of about 0.75 of the measured value, and 0.6 to 1.15 for eight in ten. Most bulk selenides read about 0.7, as did Ge₂Sb₂Te₅, the best-measured film, while one laboratory's films and two Te-rich glasses mostly read high. It followed the changes among bulk Ge–Ga–Se glasses, but among like tellurides it did worse than assuming none. Other temperatures are unchecked, and many such glasses soften or crystallise below 600 K.", "at_300_k_w_per_m_k": 0.154, "along_x_y_and_z_at_300_k_w_per_m_k": [0.157, 0.152, 0.152], "by_temperature_w_per_m_k": {"100 K": 0.144, "150 K": 0.15, "200 K": 0.152, "250 K": 0.153, "300 K": 0.154, "400 K": 0.155, "500 K": 0.155, "600 K": 0.155}}, "dielectric_response": {"method": "Perturbation theory in r²SCAN+rVV10 by our DFT code, on one shifted k-point, with the ions' part from the harmonic modes at Γ. One soft mode can dominate that part in a cell.", "known_error": "These weren't checked against measurements, and defect levels in a quenched cell's gap can inflate them. In 99 chalcogenide cells the electronic constant was a median 6% above that of a method in VASP, and the static one 9%. In this cell, the program warned that the k-points may be too few for this response.", "electronic_dielectric_constant": 18.7, "static_dielectric_constant": 43.1, "mean_born_charges_e": {"Ge": 2.35, "Sb": 3.04, "Te": -2.07}}, "notes_on_the_results": {"remarks": ["5 of the 6 melts showed Bragg peaks at first, and ended amorphous only when cooled again, faster.", "1 of the 6 melts ended with crystallites or stacked layers, and is left out."]}, "run_times": ["r²SCAN+rVV10 relaxation, perturbation theory with a field and Allen–Feldman sums in our DFT code (101 atoms): 2,989 s on 16 vCPUs (AMD EPYC)."]}